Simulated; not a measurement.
{"formula": "LaRuPO", "space_group": "P4/nmm", "property": "Mössbauer parameters", "of": {"nucleus": "99Ru"}, "method": {"name": "r²SCAN", "program": "dft", "known_error": "In our tests its isomer shifts missed 11 measured ones by 0.06 mm/s on average, of a range of 1.9."}, "notes": ["The parameters are for atoms at rest. Velocities are for the γ ray of 89.4 keV. The coupling is eQVzz, for the excited level's tabulated quadrupole moment Q of +231 mb (Stone, IAEA, INDC(NDS)-0833, 2021).", "The isomer shift is against Ru metal, from the density at the nucleus by a straight line that is fitted to the measured shifts of 11 sites. Four of those are complex ions, which we calculated in salts of our own choice. We haven't compared this nucleus's calculated couplings with measured ones."], "structure": {"origin_choice": 2, "cell": {"a": 4.043, "c": 8.524}, "sites": [["La", "2c", 0.25, 0.25, 0.3553], ["Ru", "2a", 0.75, 0.25, 0], ["P", "2c", 0.25, 0.25, 0.8653], ["O", "2b", 0.75, 0.25, 0.5]], "relaxed_in": "r²SCAN", "starting_structure": "a calculated one, made by putting other elements into a structure from the Materials Project or the Crystallography Open Database and relaxing it with the learned potential PET-OMat"}, "values": {"sites": {"Ru": {"isomer_shift_mm_per_s": -0.38, "quadrupole_coupling_mm_per_s": 0.4, "Vzz_1e21_V_per_m2": 5.12, "asymmetry": 0, "Vzz_axis": "along c"}}}, "ground_state": {"method": "r²SCAN", "program": "dft", "energy_above_hull_meV_per_atom": 0, "magnetic_order": "none"}, "notes_on_the_results": {"notes": ["By Löwdin's projections, Ru's d orbitals hold 7.50 electrons, and dxy + dx²−y² − (dxz + dyz)/2 − dz² is −0.30, with z along the axis of Vzz. These counts move charge from anions to cations, so they compare only between sites with like neighbours, and to about 0.03 electron. A positive imbalance makes Vzz more positive, but uneven p orbitals, which aren't counted, often outweigh it."]}, "run_times": {"this_property": ["r²SCAN single point with electric field gradients (8 atoms, 2,744 k-points): 13 s on 16 vCPUs (AMD EPYC).", "r²SCAN single point with electric field gradients (8 atoms, 1,280 k-points): 20 s on 4 vCPUs (AMD EPYC).", "r²SCAN single point (8 atoms, 576 k-points): 18 s on 4 vCPUs (AMD EPYC).", "Together these used 6.0 vCPU-minutes."]}}